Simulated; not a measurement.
{"title": "SOCl₂ breaking its S–Cl bond, on bare GaP(110)", "sort": "an etchant's dissociation", "process": "chemical etching, by neutral molecules or atoms in a vacuum, with no ions, light or solvent", "equation": "the surface + SOCl₂(g) → Cl (on 1 Ga) + SOCl (on 1 P)", "notation": "A star marks an atom that is bound to the rest of the solid, a dot a dangling bond, and (g) one molecule or atom in the gas.", "surface": "bare GaP(110).", "molecules": ["SOCl₂, thionyl chloride"], "series": [{"series": "A molecule breaks one of its bonds on a bare surface (the surface: bare GaP(110))", "what_changes": "the etchant", "here": "SOCl₂"}, {"series": "A molecule breaks one of its bonds on a bare surface (the etchant: SOCl₂)", "what_changes": "the surface and its site", "here": "bare GaP(110)"}], "method": {"slab": "The slab was cut from the bulk crystal, with 5 atomic layers and a bare, relaxed back. The lowest 2 are held. For this record DFT relaxed all but the 24 held atoms of the slab's 60 (Ga₃₀P₃₀), in a periodic cell of 11.53 by 10.87 Å at 90° (1.25 nm²) that is 25 Å high.", "dft": "Plane-wave PAW DFT, with a cutoff of 540 eV (around which the plane waves fade out), a 2×2 mesh of k-points shifted from Γ by 0.5 and 0.5 of a step, Gaussian smearing of 0.01 eV and a dipole correction. Each gas is one molecule in a box, at the same cutoff. Structures were converged on r²SCAN+rVV10's own forces, to 0.03 eV/Å unless a doubt says otherwise, by our optimiser, in which a learned potential only chooses the next point. Each energy is then a single point with a search for lower electronic states, magnetic ones included. The values in HSE06-D3(BJ), rev-vdW-DF2 and RPBE are such single points on r²SCAN+rVV10's structures, and not those methods' own minima or saddles. RPBE has no dispersion term, so can put a state that dispersion binds, as it does a large adsorbed molecule, far too high.", "search": "Paths were searched with the potential PET-MAD (PET-MAD-S 1.6, learned from r²SCAN without spin), with D3(BJ) added. From 4 choices of reacting atoms it relaxed 110 poses with the bonds half made, tried to climb from 22 of them to saddles, and drove the bonds from 10 other starts, and found 13 paths, repeats included. The choices were of these sorts: with only Cl drawn to Ga; with Cl drawn to Ga and S to P; with Cl drawn to Ga and S to Ga. 5 of the lowest paths were then tried in DFT. The record gives one that runs downhill from the gas if there is one, and otherwise the lowest, preferring those without side reactions. Each saddle has a negative curvature in DFT, and was followed down on both sides. A lower path, or another reaction altogether, may exist. Any barrier between the gas and the path's start wasn't searched for in DFT. Beside those counts, a second search from 40 new starts, with another learned potential, offered DFT no further path. The lowest product was sought from poses of the whole gas, and then by 429 relaxations in another learned potential, with the fragments set down at random sites or as in like cases' products. DFT relaxed 2 of the forms that those searches gave. The times that are listed leave out those searches' runs on the potentials.", "zero_point_terms": "They are harmonic, from the vibrations of 12 atoms at and around the reacting bonds, with all the others held.", "warnings": "The optimiser's points go through the program's interface for dynamics, which can warn of a trajectory's energy whenever the search jumps to an unrelated structure. A real change of electronic state at a given structure shows against its single point, and is then listed as a doubt."}, "known_errors": ["This sort of step hasn't been checked against measurements. Where 17 saddles from the same search were set against experiments, mostly for small molecules on silicon and metals, r²SCAN+rVV10's energy from the gas was off by 0.38 eV on average (70% of their mean size), and too low in 16.", "In a random 44 steps with a whole barrier, a harder search from another seed moved that by a mean 0.04 eV (3%), and lowered no highest saddle by over 0.05 eV, but in two it found only a barrier 0.3 or 0.5 eV (5 or 48%) higher. Of eight with a partial or stray path, it lowered one by 1.05 eV (75% of those barriers' mean). Of 11 with no barrier, it gave a saddle in one. ", "Energies are electronic ones, extrapolated to no smearing, with no zero-point, thermal or entropy terms and no spin–orbit coupling. They hold for this slab and coverage, and the slab's size wasn't varied for this case.", "The usual search tries only some starts, at nearby pairs of sites, so for a dissociation it can miss a much easier route, such as an attack from another side or by a farther atom."], "reacting_bonds": {"mechanism_searched": "One S–Cl bond parts. The halves were drawn towards open atoms of the surface, but are free to end anywhere, or to part further.", "site_and_mechanism": "with Cl drawn to Ga and S to P", "bonds_to_break": ["Cl63–S61"], "pairs_that_the_search_drew_together": ["Ga49–Cl63", "P56–S61"]}, "outcome": "One saddle was found on the path. The lowest product found with no other bond of the gas parted is Cl (on 1 Ga) + SOCl (on 1 Ga and 1 P).", "values": [{"quantity": "barrier", "definition": "The energy of the saddle less that of the path's start.", "eV": {"r²SCAN+rVV10": 0.07, "HSE06-D3(BJ)": 0.17, "rev-vdW-DF2": 0.01, "RPBE": -0.01}, "agreement": "The slab's 3 methods with dispersion span 0.16 eV.", "zero_point_term_to_add_eV": {"r²SCAN+rVV10": -0.01}}, {"quantity": "saddle's energy from the gas", "definition": "The energy of the saddle less that of the reactants apart. It's negative where the saddle lies below the gas's level.", "eV": {"r²SCAN+rVV10": -0.74, "HSE06-D3(BJ)": -0.68, "rev-vdW-DF2": -0.71, "RPBE": 0.18}, "agreement": "The slab's 3 methods with dispersion agree on the sign, and span 0.06 eV, or 8% of r²SCAN+rVV10's value. RPBE, without dispersion, has the opposite sign to r²SCAN+rVV10.", "zero_point_term_to_add_eV": {"r²SCAN+rVV10": 0.0}}, {"quantity": "reverse barrier", "definition": "The energy of the saddle less that of the path's end.", "eV": {"r²SCAN+rVV10": 1.05, "HSE06-D3(BJ)": 1.25, "rev-vdW-DF2": 0.93, "RPBE": 0.84}, "agreement": "The slab's 3 methods with dispersion span 0.32 eV, or 30% of r²SCAN+rVV10's value.", "zero_point_term_to_add_eV": {"r²SCAN+rVV10": -0.02}}, {"quantity": "largest rise", "definition": "Each method's own largest rise from one state to a later one, between the reactants and the products, among the states that it calculated. In r²SCAN+rVV10 it's from the path's start to the saddle.", "eV": {"r²SCAN+rVV10": 0.07, "HSE06-D3(BJ)": 0.17, "rev-vdW-DF2": 0.01, "RPBE": 0.19}, "agreement": "The slab's 3 methods with dispersion span 0.16 eV.", "zero_point_term_to_add_eV": {"r²SCAN+rVV10": -0.01}}, {"quantity": "adsorption energy", "definition": "The energy of the path's start less that of the reactants apart. It's negative where the gas binds, before it reacts. Only places near the reacting sites were searched.", "eV": {"r²SCAN+rVV10": -0.81, "HSE06-D3(BJ)": -0.85, "rev-vdW-DF2": -0.71, "RPBE": 0.19}, "agreement": "The slab's 3 methods with dispersion agree on the sign, and span 0.14 eV, or 17% of r²SCAN+rVV10's value. RPBE, without dispersion, has the opposite sign to r²SCAN+rVV10.", "zero_point_term_to_add_eV": {"r²SCAN+rVV10": 0.01}}, {"quantity": "reaction energy", "definition": "The energy of the path's end less that of the reactants apart. It's negative where the step releases energy. The product is the minimum in which this path ends, and may not be the lowest.", "eV": {"r²SCAN+rVV10": -1.79, "HSE06-D3(BJ)": -1.93, "rev-vdW-DF2": -1.64, "RPBE": -0.66}, "agreement": "The slab's 3 methods with dispersion agree on the sign, and span 0.29 eV, or 16% of r²SCAN+rVV10's value. RPBE, without dispersion, has the same sign as r²SCAN+rVV10.", "zero_point_term_to_add_eV": {"r²SCAN+rVV10": 0.02}}, {"quantity": "reaction energy to the lowest product found", "definition": "The energy of the same bond's splitting, to the lowest product of a separate search over sites and conformers, which a learned potential proposed and DFT relaxed. No path to that product was calculated. This case's series take this value. In it S61 is bonded to O62, Cl64 and P55; Cl63 is bonded to Ga49.", "eV": {"r²SCAN+rVV10": -2.29, "HSE06-D3(BJ)": -2.46, "rev-vdW-DF2": -2.05, "RPBE": -0.98}, "agreement": "The slab's 3 methods with dispersion agree on the sign, and span 0.41 eV, or 18% of r²SCAN+rVV10's value. RPBE, without dispersion, has the same sign as r²SCAN+rVV10."}], "rate_constants": {"about": "log₁₀ of rates in s⁻¹ over one saddle at one site, by harmonic transition-state theory. Each takes its method's energies, and r²SCAN+rVV10's quantum vibrations of the atoms that the zero-point terms cover, with those under 50 cm⁻¹ raised to that. The spread is that of the methods with dispersion. It isn't the whole error, since tunnelling, other paths, anharmonic motion and the other atoms' entropy are left out. None is given where a barrier is too low for the theory, or from a molecule that the method binds by under 3kT. They haven't been checked against measurements, and aren't rates of growth or etching.", "tables": [{"of": "From the gas over the saddle. It's for a free site and an ideal gas at 1 Torr, and holds while adsorbed molecules mostly desorb again. None is given where they would mostly fill the site.", "rates": [{"celsius": 600, "log10_per_second": {"r²SCAN+rVV10": null, "HSE06-D3(BJ)": 4.5, "rev-vdW-DF2": null, "RPBE": -0.5}}]}, {"of": "From the path's start over the saddle. The molecule can desorb instead, so this doesn't rank gases by how readily they react.", "rates": [{"celsius": 25, "log10_per_second": {"r²SCAN+rVV10": 11.5, "HSE06-D3(BJ)": 9.7, "rev-vdW-DF2": null, "RPBE": null}}, {"celsius": 250, "log10_per_second": {"r²SCAN+rVV10": 11.9, "HSE06-D3(BJ)": 10.9, "rev-vdW-DF2": null, "RPBE": null}}, {"celsius": 600, "log10_per_second": {"r²SCAN+rVV10": 12.2, "HSE06-D3(BJ)": 11.6, "rev-vdW-DF2": null, "RPBE": null}}]}, {"of": "Backwards from the path's end over the saddle.", "rates": [{"celsius": 25, "log10_per_second": {"r²SCAN+rVV10": -5.0, "HSE06-D3(BJ)": -8.4, "rev-vdW-DF2": -2.9, "RPBE": -1.4}, "spread_in_decades": 5.5}, {"celsius": 250, "log10_per_second": {"r²SCAN+rVV10": 2.6, "HSE06-D3(BJ)": 0.7, "rev-vdW-DF2": 3.8, "RPBE": 4.7}, "spread_in_decades": 3.1}, {"celsius": 600, "log10_per_second": {"r²SCAN+rVV10": 6.7, "HSE06-D3(BJ)": 5.5, "rev-vdW-DF2": 7.4, "RPBE": 7.9}, "spread_in_decades": 1.9}]}]}, "states": {"about": "All of these are r²SCAN+rVV10's, unless a key names another method. An atom's number is its place in the cell, and a bonded neighbour is any atom within about 1.3 times the sum of the covalent radii, which at a saddle can be a mere contact. Energies count from the surface before the step, with any arriving gas far away. An imaginary wavenumber is from DFT's curvature along a direction that the optimiser's model gave, so its size is a lower limit. A slab's gap and edges are those of the whole thin slab at its k-points, surface states and underside included, so they aren't the material's own. Those points omit Γ, so they can overstate even the slab's gap, and serve only to compare states. Where a molecule has no bound empty level, its LUMO is a state of its box. The dipole is the whole cell's, and is positive where its positive end is on top.", "in_order": [{"state": "the surface before the step", "is": "a minimum", "bonded_neighbours_Å": {"Ga49": "P59 2.31, P55 2.31, P43 2.32", "P56": "Ga52 2.31, Ga50 2.31, Ga39 2.37"}, "bader_charges_e": {"Ga49": 0.84, "P56": -0.8}, "gap_eV": {"r²SCAN+rVV10": 1.84, "HSE06-D3(BJ)": 2.26}, "band_edges_from_the_vacuum_eV": {"r²SCAN+rVV10": {"highest_filled": -5.87, "lowest_empty": -4.03}, "HSE06-D3(BJ)": {"highest_filled": -6.09, "lowest_empty": -3.83}}, "dipole_e_Å": 0.0}, {"state": "the arriving gas", "is": "a molecule of SOCl₂", "lengths_Å": {"Cl63–S61": 2.09}, "bonded_neighbours_Å": {"S61": "O62 1.44, Cl63 2.09, Cl64 2.09", "Cl63": "S61 2.09"}, "bader_charges_e": {"S61": 1.76, "Cl63": -0.27}, "homo_lumo_gap_eV": {"r²SCAN+rVV10": 4.43, "HSE06-D3(BJ)": 5.38}}, {"state": "the path's start", "is": "a minimum", "energy_eV": -0.81, "lengths_Å": {"Cl63–S61": 2.17, "Ga49–Cl63": 2.8, "P56–S61": 2.88}, "bonded_neighbours_Å": {"Ga49": "P55 2.31, P59 2.33, P43 2.34, Cl63 2.80", "P56": "Ga52 2.32, Ga50 2.33, Ga39 2.39", "S61": "O62 1.46, Cl64 2.14, Cl63 2.17", "Cl63": "S61 2.17, Ga49 2.80"}, "bader_charges_e": {"Ga49": 0.89, "P56": -0.81, "S61": 1.66, "Cl63": -0.31, "sum over the atoms from the gas": -0.24}, "gap_eV": {"r²SCAN+rVV10": 1.36, "HSE06-D3(BJ)": 1.92}, "dipole_e_Å": 0.05, "other_bonds_since_the_reactants": "Ga51–O62 formed"}, {"state": "the saddle", "is": "a saddle", "energy_eV": -0.74, "lengths_Å": {"Cl63–S61": 2.4, "Ga49–Cl63": 2.44, "P56–S61": 2.8}, "imaginary_wavenumber_per_cm": 66, "bonded_neighbours_Å": {"Ga49": "P55 2.33, P59 2.35, P43 2.35, Cl63 2.44", "P56": "Ga52 2.32, Ga50 2.33, Ga39 2.39", "S61": "O62 1.46, Cl64 2.15, Cl63 2.40", "Cl63": "S61 2.40, Ga49 2.44"}, "bader_charges_e": {"Ga49": 0.96, "P56": -0.8, "S61": 1.62, "Cl63": -0.41, "sum over the atoms from the gas": -0.33}, "gap_eV": {"r²SCAN+rVV10": 0.69, "HSE06-D3(BJ)": 1.13}, "dipole_e_Å": 0.01, "other_bonds_since_the_reactants": "Ga51–O62 formed"}, {"state": "the path's end", "is": "a minimum", "energy_eV": -1.79, "lengths_Å": {"Cl63–S61": 2.93, "Ga49–Cl63": 2.24, "P56–S61": 2.26}, "bonded_neighbours_Å": {"Ga49": "Cl63 2.24, P55 2.35, P59 2.35, P43 2.38", "P56": "S61 2.26, Ga52 2.37, Ga50 2.38, Ga39 2.41", "S61": "O62 1.46, Cl64 2.19, P56 2.26", "Cl63": "Ga49 2.24"}, "bader_charges_e": {"Ga49": 1.05, "P56": -0.52, "S61": 1.38, "Cl63": -0.62, "sum over the atoms from the gas": -0.84}, "gap_eV": {"r²SCAN+rVV10": 1.77, "HSE06-D3(BJ)": 2.21}, "dipole_e_Å": -0.2}]}, "structures": {"about": "Positions in Å of the reacting groups and the atoms that hold them, with the vacuum along +z. The minima and saddles are r²SCAN+rVV10's. The slab is periodic in its plane, so two bonded atoms may be printed a cell apart.", "the path's start": "Ga39 5.77 -2.71 11.98; P43 3.85 -1.36 11.97; Ga49 3.87 0.33 13.58; Ga50 3.79 -5.08 13.49; Ga51 7.64 0.29 13.62; Ga52 7.75 -5.10 13.47; P55 5.76 1.57 14.07; P56 5.78 -4.00 14.00; P59 1.92 1.49 14.12; S61 6.30 -2.03 16.04; O62 7.19 -1.29 15.15; Cl63 4.25 -1.39 15.74; Cl64 6.56 -0.98 17.89", "the saddle": "Ga39 5.76 -2.70 11.97; P43 3.85 -1.34 11.99; Ga49 3.87 0.27 13.70; Ga50 3.76 -5.11 13.48; Ga51 7.65 0.32 13.59; Ga52 7.77 -5.11 13.46; P55 5.77 1.57 14.08; P56 5.77 -4.03 13.95; P59 1.92 1.51 14.12; S61 6.12 -2.12 15.97; O62 7.06 -1.32 15.20; Cl63 3.95 -1.13 15.69; Cl64 6.68 -1.68 18.00", "the path's end": "Ga39 5.73 -2.61 11.91; P43 3.82 -1.30 11.99; Ga49 3.83 0.20 13.84; Ga50 3.63 -5.18 13.49; Ga51 7.65 0.34 13.59; Ga52 7.89 -5.18 13.50; P55 5.76 1.52 14.13; P56 5.77 -4.15 13.76; P59 1.92 1.55 14.10; S61 6.12 -2.99 15.67; O62 7.12 -1.97 15.32; Cl63 3.77 -1.24 15.56; Cl64 7.16 -4.69 16.55"}, "run_times": ["search for the step's paths with the learned potential PET-MAD and D3(BJ) (64 atoms): 802 s on 16 vCPUs (Intel Xeon).", "starts for a second search with the learned potential PET-MAD and D3(BJ) (64 atoms): 128 s on 8 vCPUs (Intel Xeon).", "searches for saddles and their ends with a learned potential, and not DFT (64 atoms): 149 s on one shared H100.", "r²SCAN+rVV10 relaxation, with the learned potential PET-MAD choosing the steps, 6 runs (60 to 64 atoms): 57 to 112 s each on 16 vCPUs (AMD EPYC, AMD EPYC 9755, Intel Xeon, Intel Xeon 6975P-C).", "r²SCAN+rVV10 single point, with a search for lower electronic states, 9 runs (60 to 64 atoms): 71 to 275 s each on 16 vCPUs (AMD EPYC, AMD EPYC 9755, Intel Xeon).", "r²SCAN+rVV10 relaxation of a molecule in the DFT code, with the learned potential PET-MAD choosing the steps (4 atoms): 26 s on 8 vCPUs (AMD EPYC).", "r²SCAN+rVV10 single point of a molecule in the DFT code, with a search for lower electronic states (4 atoms): 29 s on 8 vCPUs (AMD EPYC).", "r²SCAN+rVV10 search for saddles and their ends in the DFT code, with the learned potential PET-MAD choosing the steps (64 atoms): 1,734 s on 16 vCPUs (AMD EPYC).", "rev-vdW-DF2 single point, with a search for lower electronic states, 2 runs (60 to 64 atoms): 51 to 118 s each on 16 vCPUs (AMD EPYC, AMD EPYC 9755).", "RPBE single point, with a search for lower electronic states, 2 runs (60 to 64 atoms): 55 to 196 s each on 16 vCPUs (Intel Xeon, Intel Xeon Platinum 8259CL).", "HSE06-D3(BJ) single point, with a search for lower electronic states (64 atoms): 20 s on one H100.", "ωB97M-V single point, with a search for lower electronic states (64 atoms): 50 s on one H100.", "rev-vdW-DF2 single point of a molecule in the DFT code, with a search for lower electronic states (4 atoms): 25 s on 8 vCPUs (AMD EPYC).", "RPBE single point of a molecule in the DFT code, with a search for lower electronic states (4 atoms): 14 s on 8 vCPUs (AMD EPYC).", "HSE06-D3(BJ) single point of a molecule in the DFT code, with a search for lower electronic states (4 atoms): 24 s on 8 vCPUs (AMD EPYC).", "HSE06-D3(BJ) single point, with a search for lower electronic states (60 atoms): 811 s on 16 vCPUs (Intel Xeon).", "rev-vdW-DF2 single points on 3 structures in the DFT code, with a search for lower electronic states (64 atoms): 444 s on 16 vCPUs (Intel Xeon).", "RPBE single points on 3 structures in the DFT code, with a search for lower electronic states (64 atoms): 224 s on 16 vCPUs (Intel Xeon).", "HSE06-D3(BJ) single points on 3 structures in the DFT code, with a search for lower electronic states (64 atoms): 4,270 s on 16 vCPUs (Intel Xeon).", "r²SCAN+rVV10 force constants by finite differences in the DFT code, 4 runs (60 to 64 atoms): 678 to 1,463 s each on 16 vCPUs (AMD EPYC, Intel Xeon).", "r²SCAN+rVV10 force constants by finite differences in the DFT code (4 atoms): 85 s on 8 vCPUs (AMD EPYC)."]}